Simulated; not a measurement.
{"formula": "NbMn2Co3", "space_group": "Cmmm", "property": "plasma frequency and Fermi velocity", "method": {"name": "r²SCAN", "program": "The DFT code and BoltzTraP2 26.3.1", "known_error": "In our tests on 28 metals, its plasma frequencies missed the measured ones by 13% in the median and were mostly too high, most of all in the magnets Fe and FeSn, at 1.7 and 2.6 times the measured."}, "notes": ["BoltzTraP2 interpolated the bands from 1576 irreducible k-points. The sums over the Fermi surface are at 300 K, without spin–orbit coupling. The plasma frequency is Drude's, unscreened. All electrons are taken to have one mean free path λ, which isn't calculated. Correlations that make electrons heavier are left out.", "These are the figures of the magnetic order that is given, and can change much with that order.", "The remaining notes are on the crystal's structure and ground state.", "r²SCAN puts the magnetic metals Cr, Fe and Co too low in energy beside many of their compounds, so one that has been made can seem unstable, most of all where that element is among its competing phases.", "r²SCAN can give a metal moments that are too large, or that the real one lacks, and can choose the wrong order.", "r²SCAN's large moments on Mn made several metals' volumes over 5% too large in our tests."], "structure": {"cell": {"a": 4.181, "b": 12.527, "c": 5.854}, "sites": [["Nb", "4i", 0, 0.3394, 0], ["Mn", "2a", 0, 0, 0], ["Mn", "2d", 0, 0, 0.5], ["Mn", "4j", 0, 0.3319, 0.5], ["Co", "4l", 0, 0.5, 0.2571], ["Co", "8n", 0, 0.1671, 0.2524]], "relaxed_in": "r²SCAN", "starting_structure": "a calculated one from the Alexandria database"}, "values": {"plasma_frequency_eV": 2.67, "rms_fermi_velocity_1e5_m_per_s": 3.07, "resistivity_times_mean_free_path_1e-16_ohm_m2": 23.2, "lowest_plasma_frequency_eV": 2.6, "highest_plasma_frequency_eV": 2.71, "resistivity_times_mean_free_path_along_best_axis_1e-16_ohm_m2": 21.9, "resistivity_times_mean_free_path_along_worst_axis_1e-16_ohm_m2": 25.8, "spin_polarisation_of_current_percent": 52}, "ground_state": {"method": "r²SCAN", "program": "dft", "energy_above_hull_meV_per_atom": 20, "magnetic_order": "ferromagnetic"}, "notes_on_the_results": {"notes": ["The plasma frequency is 2.71 eV along a, 2.69 along b and 2.60 along c, with a root mean square of 2.67.", "The resistivity times λ is 21.9 × 10⁻¹⁶ Ω m² along b, 22.1 along a and 25.8 along c, with a harmonic mean of 23.2.", "The mean plasma frequency is 2.32 eV for the majority spin and 1.31 eV for the minority spin, which add in squares. In these sums the two spins have 0.31 and 0.06 states per eV and atom, with root-mean-square velocities of 2.93 and 3.66 × 10⁵ m/s. With one relaxation time, the current's spin polarisation is 52%, in favour of the majority spin."]}, "run_times": {"this_property": ["r²SCAN single point with band energies, 12 runs (12 atoms, 560 k-points, spin-polarised): from 20 s (bands at 315 k-points) to 1.8 min (bands at 316 k-points) on 16 vCPUs, summing to 11 min.", "BoltzTraP2, band interpolation and Boltzmann transport, 4 runs (12 atoms, 13 bands): from 4 s (99 irreducible k-points) to 14 s (1,576 irreducible k-points) on 4 vCPUs (AMD EPYC), summing to 29 s.", "Together these used 3.0 vCPU-hours."]}}